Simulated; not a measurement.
{"formula": "CsTl2Zn2Cl7", "space_group": "R32", "property": "Bader charges", "method": {"name": "r²SCAN+rVV10, with Bader's analysis of the density", "program": "our DFT code", "known_error": "In our tests on over 100 crystals, our DFT code's and VASP's mean charges of an element differed by 0.01 e in the median, and by about 0.3 e at most, in perchlorates, where our DFT code's match a calculation with all the electrons."}, "notes": ["Sites are numbered by element in the order of the structure's list, and are given only where an element's atoms differ by 0.05 e or more.", "A Bader charge is not an oxidation state: in a salt it's usually smaller, and in an alloy it also counts how the atoms share the space.", "Our own script averages the atoms' charges, and gives any maximum of the density on a bond between two like atoms of a non-metal or metalloid to those atoms.", "The values leave out spin–orbit coupling.", "The remaining notes are on the crystal's structure and ground state.", "Without spin–orbit coupling, the gap in r²SCAN+rVV10 of a halide of Tl or Pb is typically about 10% too narrow.", "With spin–orbit coupling a gap in r²SCAN+rVV10 is usually too narrow, so it needn't be nearer the real one than the gap without."], "values": {"mean_charges_e": {"Cs": 0.89, "Tl": 0.73, "Zn": 1.17, "Cl": -0.67}, "charges_of_unlike_sites_e": {"Cl1": -0.71, "Cl2": -0.66}, "mean_basin_volumes_Å3": {"Cs": 38.3, "Tl": 35.9, "Zn": 12.5, "Cl": 33.2}}, "structure": {"cell": {"a": 6.581, "c": 32.316}, "sites": [["Cs", "3a", 0, 0, 0], ["Tl", "6c", 0, 0, 0.1907], ["Zn", "6c", 0, 0, 0.4269], ["Cl", "3b", 0, 0, 0.5], ["Cl", "18f", -0.005, 0.3436, 0.079]], "relaxed_in": "r²SCAN+rVV10", "starting_structure": "a calculated one from the Alexandria database"}, "ground_state": {"method": "r²SCAN+rVV10", "program": "our DFT code", "energy_above_hull_meV_per_atom": 83, "magnetic_order": "none"}, "notes_on_the_results": {"notes": ["The basins leave out 9% of the cell, where the density is under 0.001 electrons per bohr³."]}, "run_times": {"this_property": ["Our DFT code, r²SCAN+rVV10 single point with Bader charges (12 atoms, 108 k-points): 59 s on 4 vCPUs (Intel Xeon)."]}}